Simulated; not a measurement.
{"formula": "CaLa2Ta2N6", "space_group": "I4/mmm", "property": "electronic permittivity and Born charges", "method": {"name": "HSE06 perturbation theory, with the ions held, on the structure from r²SCAN", "program": "dft", "known_error": "In our tests of HSE06 on 19 crystals without moments, the electronic permittivity was typically 2% from the measured one, and at worst 35% too low."}, "notes": ["The structure's stability wasn't tested in HSE06.", "The values leave out spin–orbit coupling."], "caution": "Some of these results are doubtful; see the notes after them.", "structure": {"cell": {"a": 4.051, "c": 19.847}, "sites": [["Ca", "2a", 0, 0, 0], ["La", "4e", 0, 0, 0.1781], ["Ta", "4e", 0, 0, 0.4007], ["N", "4e", 0, 0, 0.3041], ["N", "8g", 0, 0.5, 0.0839]], "relaxed_in": "r²SCAN", "starting_structure": "a calculated one, made by putting other elements into a structure from the Materials Project or the Crystallography Open Database and relaxing it with the learned potential PET-OMat"}, "values": {"electronic_permittivity": null, "refractive_index": null, "principal_refractive_indices": null, "birefringence": null, "reflectance_below_the_gap": null, "electronic_polarisability_Å3_per_formula_unit": null, "electronic_permittivity_tensor": null, "born_charges_e": null}, "ground_state": {"method": "r²SCAN", "program": "dft", "energy_above_hull_meV_per_atom": 14, "magnetic_order": "none"}, "notes_on_the_results": {"notes": ["The numbers that follow are only as calculated, and are too unsure to count as results. The response to a field didn't converge with the k-points of our usual mesh, and no finer one was run.", "Electronic permittivity ε∞, with the ions held: 8.80 in the plane of a and b and 6.69 along c, with a mean of 8.10. Well below the gap and above the vibrations, the mean gives a refractive index of 2.845, and the birefringence is 0.379, with the lower index for a field along c.", "Born charges in e, as means over directions: Ca +2.79 (principal values +2.15, +2.15 and +4.07), La +3.53, Ta +6.90 (principal values +2.98, +8.86 and +8.86), N1 −3.08 (principal values −4.11, −2.56 and −2.56), N2 −4.37 (principal values −7.12, −3.78 and −2.22).", "Where the gap without exact exchange is narrow or closed, as it is here, HSE06's electronic permittivity can be far off.", "The remaining notes are on the crystal's structure and ground state.", "In r²SCAN, a gap as narrow as this crystal's is often half the real one, or less."]}, "run_times": {"this_property": ["HSE06 single point (11 atoms, 64 k-points): 13 s on 16 vCPUs (AMD EPYC).", "HSE06 DFPT permittivity and Born charges with their ground state (11 atoms, 64 k-points): 23 min on 16 vCPUs (AMD EPYC).", "Together these used 6.1 vCPU-hours."]}}